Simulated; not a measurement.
{"property": "capture of carriers at a defect's level", "host": "β-Ga₂O₃", "formula": "Ga2O3", "space_group": "C2/m", "defect": "N on a site of O next to Si on a site of Ga", "symbol": "N_O–Si_Ga", "level": "(+2/+1)", "lies_on": "site 1 of Ga's 2 kinds (4 O at a mean 1.84 Å in the crystal) and site 3 of O's 3 kinds (3 Ga at a mean 1.87 Å in the crystal)", "series": ["Capture at the levels of N_O–Si_Ga in β-Ga₂O₃", "Capture at the (+2/+1) level of N_O in β-Ga₂O₃, alone and with a neighbouring defect", "Capture at the (+2/+1) level of Si_Ga in β-Ga₂O₃, alone and with a neighbouring defect"], "method": "Every value is calculated by DFT, and not measured, in our plane-wave PAW DFT code. Each is under its method's name: the screened hybrid HSE06; DD-r²SCAN, which is r²SCAN with a share of 1/ε∞ = 0.265 of unscreened exact exchange; the middle-range hybrid HISS; or plain r²SCAN, whose gap is too narrow. The cell has 170 sites, on r²SCAN's lattice, with one mean-value k-point and smooth cutoffs centred on 510 eV (HSE06 and HISS) and 540 eV (DD-r²SCAN and r²SCAN). Each charge's start came from a search of many sites, shapes and spins in r²SCAN and HSE06, on an earlier build. HSE06 relaxed those starts. To find two states that a downhill path joins, one charge's structure is then given the other charge and relaxed. Each method relaxed both states at those spins, and followed each along the line through the minima, with closed shells kept unpolarised. Lower electronic states were searched for at both minima's structures, and not at the other points. The points take a looser SCF tolerance than the default, which moved a test's energy by under 0.2 meV. Where the carrier leaves its orbital on the defect, the difference of the two curves is extended as a straight line. Levels have Kumagai and Oba's correction (Phys. Rev. B 89, 195205), and count from that method's own band edges. The ions beyond the cell are added, as a second vibration that a point charge displaces, to the relaxation energies, Huang–Rhys factors, light, barriers and cross-sections. Cross-sections follow Alkauskas, Yan and Van de Walle (Phys. Rev. B 90, 075202), on each method's anharmonic curves. All take HSE06's electron–phonon coupling with the bands within 26 meV of the edge, uncorrected for the cell's charge, and a point charge's Sommerfeld factor at HSE06's harmonic mean mass. That analysis is by our own code. There is no spin–orbit coupling, dispersion term, vibrational entropy or narrowing of the gap by vibrations.", "lab_check": {"result": "This kind missed most of the marks that were set before it was compared with measurements. Only its levels passed. The figures are HSE06's, mostly for Si, Ge and GaN, and no gate oxide or silicon nitride was checked.", "levels": "Passed in HSE06 and DD-r²SCAN, and missed in the other two. 55 of 57 were found, and missed by 0.13 eV on average (10% of the gap), and by up to 0.67. DD-r²SCAN's missed by 0.13, HISS's by 0.18 and r²SCAN's by 0.28. Differences within a host missed by 0.14 eV, which is 90% of their mean size, though those over 0.2 eV had the right sign in 93% of pairs. The only three in oxides (Ga₂O₃ and ZnO) were all about 0.4 eV too shallow (34 to 71% of their depth). HSE06's gaps of GaN and AlN are 8% too narrow, and the other hybrids' 5 to 16% too wide. Oxides' gaps may be further off.", "relaxation_energies": "Missed. 20 were too large by 0.17 eV on average (53% of the measured mean), as an offset and not a factor, and the other hybrids' were larger still. In GaN about 0.07 eV of that comes from how the measured ones are defined. Changes within a host were good to 28%, and those over 0.1 eV had the right sign in 96% of pairs. Ten phonon energies were 37% too low, largely as they leave out the ions beyond the cell.", "light": "Missed. All 16 energies were too low, by 0.45 eV on average (17%; DD-r²SCAN's missed by 12% and HISS's by 11%) and by up to 1.3 in ZnO, though changes over 0.2 eV within a host all had the right sign. Ten widths in GaN were within 11% on average, but their order was unreliable.", "cross_sections": "Missed badly. 30 of 44 got a value. The 16 that release under three times their relaxation energy were off by a median factor of 10, and by up to 10⁵. The other 14 were off by a median factor of about 6,000, and by up to 10¹⁰ or more, nearly all too low, as were all 7 at attractive centres.", "barriers": "Missed. The cross-sections' own had a value for only 11, which missed by 0.02 eV on average, or as much as their size. Of the 16 classical barriers on the curves, 8 were under 0.1 eV, and the rest were 0.12 to 2.3 eV. So a high barrier or a small cross-section here doesn't show that the real capture is slow."}, "known_error": "A random sample, of 69 levels of 25 defects, was repeated in HSE06 in a cell about twice as large, at one k-point. In gaps over 2 eV the levels moved by 0.3% of the gap on average, the relaxation energies by 1.5% of their mean and the barriers by 5% of theirs. In narrower gaps those were 1.3%, 7% and 27%, the last mostly in a few cases. Cross-sections typically moved under twofold, but at worst by over 10⁵ (in Ge). By the later, fuller set of those repeats, about one in nine distances between the minima, and one in seven Huang–Rhys factors, moved by 10% or more. Searching 26 crossings in all coordinates changed their barriers by about 20% of their mean, and lowered 5 by over 0.1 eV. In a small cell, VASP's HSE06 repeated 172 sums of the two relaxation energies to 0.3% of their mean in the wider gaps, and to 0.5% in the narrower. In one more it ended in another electronic state, and was 55% higher. A barrier that rests on an extended curve is rough. Searching 61 defects again, with three times the random moves, found a lower state at 7 of their 183 stable charges (4%).", "definitions": "Q is the mass-weighted distance along the straight line from the higher charge's minimum (x = 0) to the lower's (x = 1). A charge's relaxation energy is its energy at the other's structure above its own minimum. Its phonon energy is from the cell's curvature along Q about that minimum, and its Huang–Rhys factor counts the phonons in its relaxation. A barrier on the curves is the least classical energy at which the two states meet, with the carrier at its band's edge. Tunnelling or a crossing off the line can make a real activation energy far lower, and a repulsive centre's field adds to it. Marcus's is (released − λ)²/4λ, for the mean relaxation energy λ, where the two are within twofold. A capture is inverted if it releases more than the final charge's relaxation energy. Light's energies are vertical ones, between the level and that band's edge. They're given where they lie in the gap and both charges keep the carrier on the defect, and don't show that it glows. A width is at half height, for a Gaussian. It takes one vibration along the line for all those in the cell, and so is narrower than they would give wherever soft and stiff ones both take part. A cross-section is for direct capture by many phonons alone, into one final structure, and is the coefficient over √(3kT/m), with the density-of-states mass. It leaves out capture through excited or hydrogen-like states, other vibrations, Auger capture and light, so a real one can be far larger. The carrier is taken to be in its band, though many oxides trap holes by themselves. A host's atom between the sites, with an empty site beside it, has sometimes just swung aside by about 1 Å, with its bonds whole. A small v is a vacancy.", "notes_with_values_in_HSE06_unless_they_name_another_method": ["In this host HSE06 traps a hole with no defect, about 0.24 eV from its band's edge. So a defect binds one only by as much as its level is deeper than that.", "Some of these results are doubtful; see the notes after them."], "band_gap_eV": {"HSE06": 4.21, "DD-r²SCAN": 5.54, "HISS": 5.39, "r²SCAN": 3.02}, "level_above_valence_band_eV": {"HSE06": 0.96, "DD-r²SCAN": 1.36, "HISS": 1.46, "r²SCAN": -0.12}, "distance_between_the_minima_u½Å": {"HSE06": 4.38, "DD-r²SCAN": 4.45, "HISS": 4.59, "r²SCAN": 4.17}, "longest_move_of_an_atom_Å": {"HSE06": 0.61, "DD-r²SCAN": 0.61, "HISS": 0.62, "r²SCAN": 0.59}, "part_of_each_relaxation_energy_from_ions_beyond_the_cell_eV": 0.3, "states": [{"charge": 2, "net_spin_μB": 0, "structure_in_HSE06": "One N lies 0.58 Å from a 3-fold site of O, with 1 O at 1.51 Å, 1 Si at 1.83 Å and 2 Ga at 1.99 to 2.12 Å. One Si lies on a 4-fold site of Ga, with 3 O at 1.62 to 1.65 Å and 1 N at 1.83 Å. Those two atoms are 1.83 Å apart.", "relaxation_energy_eV": {"HSE06": 2.12, "DD-r²SCAN": 2.29, "HISS": 2.64, "r²SCAN": 1.14}, "phonon_energy_meV": {"HSE06": 79, "DD-r²SCAN": 77, "HISS": 83, "r²SCAN": 68}, "Huang_Rhys_factor": {"HSE06": 27.0, "DD-r²SCAN": 29.0, "HISS": 32.0, "r²SCAN": 16.0}}, {"charge": 1, "net_spin_μB": 1, "structure_in_HSE06": "One N lies on a 3-fold site of O, with 1 Si at 1.75 Å and 2 Ga at 1.92 to 2.03 Å. One Si lies on a 4-fold site of Ga, with 3 O at 1.64 to 1.65 Å and 1 N at 1.75 Å. Those two atoms are 1.75 Å apart.", "relaxation_is_a_rough_one_from_an_extended_curve_in": "HSE06, DD-r²SCAN, HISS and r²SCAN", "relaxation_energy_eV": {"HSE06": 4.24, "DD-r²SCAN": 4.64, "HISS": 4.95, "r²SCAN": 3.8}, "phonon_energy_meV": {"HSE06": 34, "DD-r²SCAN": 35, "HISS": 35, "r²SCAN": 33}, "Huang_Rhys_factor": {"HSE06": 120.0, "DD-r²SCAN": 130.0, "HISS": 140.0, "r²SCAN": 110.0}}], "electron_capture": {"reaction": "N_O–Si_Ga(+2) + e⁻ → N_O–Si_Ga(+1)", "centre": "attractive", "energy_released_eV": {"HSE06": 3.25, "DD-r²SCAN": 4.18, "HISS": 3.93, "r²SCAN": 3.14}, "barrier_rests_on_an_extended_curve_in": "HSE06, DD-r²SCAN, HISS and r²SCAN", "barrier_on_the_curves_eV": {"HSE06": 0.09, "DD-r²SCAN": 0.02, "HISS": 0.08, "r²SCAN": 0.04}, "Marcus's_barrier_eV": {"HSE06": 0.0, "HISS": 0.0}, "no_cross_section": "No usable electron–phonon coupling was obtained."}, "hole_capture": {"reaction": "N_O–Si_Ga(+1) + h⁺ → N_O–Si_Ga(+2)", "centre": "repulsive", "energy_released_eV": {"HSE06": 0.96, "DD-r²SCAN": 1.36, "HISS": 1.46, "r²SCAN": -0.12}, "Marcus's_barrier_eV": {"HSE06": 0.39, "HISS": 0.36}, "no_cross_section": "No usable electron–phonon coupling was obtained."}, "agreement_between_methods": {"the_level_lies": {"in the gap's lower half": "HSE06, DD-r²SCAN and HISS", "outside the gap": "r²SCAN"}, "the_lower_barrier_on_the_curves_is": {"the electron's": "HSE06, DD-r²SCAN, HISS and r²SCAN"}, "the_electron's_capture_is": {"not inverted": "HSE06, DD-r²SCAN, HISS and r²SCAN"}, "the_hole's_capture_is": {"not inverted": "HSE06, DD-r²SCAN, HISS and r²SCAN"}, "range_of_λ_among_the_hybrids_as_percent_of_its_mean": 18}, "atoms_in_HSE06": {"orbital_that_takes_the_carrier": "By Löwdin's projections at x = 0.5 and one k-point, which can make like atoms differ, it has 57% on N1 (mostly p) and 26% on O1 (mostly p), and 1% on the half of the atoms that is furthest from the defect.", "bonds_and_near_distances_that_change_most_Å_from_+2_to_+1": ["O1–N1 1.515 → 2.682", "Ga5–O1 2.224 → 1.946", "Ga4–O1 2.107 → 1.854", "Ga6–O2 2.262 → 2.059", "Ga3–O1 2.031 → 1.851", "Ga2–N1 2.116 → 2.026"], "columns": "atom | place at x = 0, in Å from the defect's middle | move to x = 1, in Å | moments at x = 0 and 1, in μB | Bader charges likewise", "nearest_atoms": ["N1 | 0.44 0.72 0.36 | 0.08 -0.03 -0.55 | 0.00 0.75 | -1.13 -1.40", "Si1 | -0.44 -0.72 -0.36 | 0.00 -0.03 -0.14 | 0.00 0.05 | 3.25 3.26", "O1 | 0.15 0.77 1.84 | -0.13 0.06 0.59 | 0.00 0.05 | -0.93 -1.32", "O2 | -0.73 -0.57 -1.95 | -0.10 -0.13 -0.14 | 0.00 0.02 | -1.55 -1.53", "O3 | 0.46 -2.08 -0.17 | 0.01 -0.02 -0.07 | 0.00 0.00 | -1.52 -1.52", "O4 | -1.72 -0.74 0.67 | 0.07 0.02 -0.05 | 0.00 0.01 | -1.53 -1.54", "Ga1 | -0.44 2.33 -0.42 | -0.01 -0.01 -0.06 | 0.00 0.02 | 1.93 1.93", "Ga2 | 2.54 0.82 0.17 | -0.04 0.00 -0.02 | 0.00 0.02 | 2.01 2.01", "Ga3 | 1.05 -0.78 2.78 | -0.08 0.08 0.05 | 0.00 0.00 | 1.96 1.98", "Ga4 | 1.05 2.42 2.80 | -0.07 -0.06 0.05 | 0.00 0.00 | 1.96 1.98", "Ga5 | -2.05 0.87 2.17 | 0.13 0.01 0.07 | 0.00 0.00 | 2.03 2.05", "Ga6 | -0.50 -2.25 -3.45 | -0.02 0.01 0.03 | 0.00 0.00 | 2.05 2.06"]}, "curves_in_HSE06": {"columns": "x | Q in u½Å | the cell's energy in eV above its own minimum, of N_O–Si_Ga(+2) | of N_O–Si_Ga(+1). Brackets mark a point that the curve leaves out, as one charge's electrons are changing their state there or before it, and a dash one that wasn't obtained.", "points": ["-0.32 | -1.39 | 2.679 | (5.973)", "-0.26 | -1.12 | 1.457 | (4.753)", "-0.18 | -0.81 | 0.620 | (3.916)", "-0.14 | -0.63 | 0.345 | (3.638)", "0.00 | 0.00 | 0.000 | (3.255)", "0.17 | 0.73 | 0.227 | 2.529", "0.33 | 1.46 | 0.648 | 1.430", "0.50 | 2.19 | 1.059 | 0.726", "0.67 | 2.92 | 1.387 | 0.303", "0.83 | 3.65 | 1.629 | 0.073", "1.00 | 4.38 | 1.827 | 0.000", "1.23 | 5.39 | (2.119) | 0.133", "1.49 | 6.53 | (2.594) | 0.593", "1.76 | 7.70 | (3.322) | 1.396", "2.04 | 8.93 | (4.388) | 2.609"]}, "host_crystal": {"primitive_cell_Å": ["0.0000 3.0398 0.0000", "-1.3888 0.0000 5.6410", "6.1283 -1.5199 0.0022"], "supercell_matrix": [[-2, -2, -1], [-4, 1, 0], [1, -1, -2]], "nearest_image_Å": 12.6, "means_over_directions_in_r²SCAN": {"optical_permittivity": 3.78, "static_permittivity": 11.0, "mean_longitudinal_optical_phonon_meV": 80}, "masses_of_one_band_and_valley_in_HSE06": {"electron": {"density_of_states": 0.27, "harmonic_mean": 0.27}, "hole": {"density_of_states": 3.7, "harmonic_mean": 3.6}}}, "notes_on_the_results": {"notes_with_values_in_HSE06_unless_they_name_another_method": ["The search for starts, in HSE06 or r²SCAN, met a state a little under its own lowest N_O–Si_Ga(+2), at this charge or another, in which the host had rearranged further or another defect had formed. That state wasn't taken as a start.", "At the other charge's structure N_O–Si_Ga(+2) has a lower electronic state than the one whose values are given: by 0.47 eV in HSE06 (net spin 2 μB), 0.55 eV in DD-r²SCAN (net spin 2 μB), 0.47 eV in HISS (net spin 2 μB) and 0.48 eV in r²SCAN (net spin 2 μB).", "In the search for starts this pair at +2 and +1 lay above its separated parts at every Fermi level, so there it isn't bound, and would last only while they can't move.", "In HSE06, DD-r²SCAN and HISS an atom moves by over 0.6 Å, so one straight vibration describes the change only roughly.", "In r²SCAN the level lies outside the gap, so one of the two charges would give up its carrier to a band.", "In r²SCAN the relaxation energy of N_O–Si_Ga(+2) is from a calculated point that the curves leave out, where the carrier has partly spread. The extended curve passes above it, at 1.69 eV, since the spreading lowers that point and the extension can overshoot."]}, "run_times": ["HSE06 relaxation and search for lower electronic states in our DFT code, 3 runs (170 atoms): 22 to 33 s each on one H100.", "HSE06 in our DFT code: both charges' relaxations, the points of both curves, and the searches for lower electronic states (170 atoms): 232 s on one H100.", "HSE06 relaxation of the perfect supercell, and band edges in the primitive cell, in our DFT code (170 atoms): 19 s on one H200.", "DD-r²SCAN in our DFT code: both charges' relaxations, the points of both curves, and the searches for lower electronic states (170 atoms): 336 s on one H100.", "DD-r²SCAN relaxation of the perfect supercell, and band edges in the primitive cell, in our DFT code (170 atoms): 17 s on one H200.", "HISS in our DFT code: both charges' relaxations, the points of both curves, and the searches for lower electronic states (170 atoms): 337 s on one H100.", "HISS relaxation of the perfect supercell, and band edges in the primitive cell, in our DFT code (170 atoms): 51 s on one H200.", "r²SCAN in our DFT code: both charges' relaxations, the points of both curves, and the searches for lower electronic states (170 atoms): 1,197 s on 32 vCPUs (AMD EPYC 9755).", "r²SCAN relaxation of the perfect supercell, and band edges in the primitive cell, in our DFT code (170 atoms): 20 s on 32 vCPUs (AMD EPYC)."]}